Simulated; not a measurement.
{"formula": "KAlVF6", "space_group": "Imma", "property": "Bader charges", "method": {"name": "r²SCAN+U (U = 1 eV on V), with Bader's analysis of the density", "program": "our DFT code", "known_error": "In our tests on over 100 crystals, our DFT code's and VASP's mean charges of an element differed by 0.01 e in the median, and by about 0.3 e at most, in perchlorates, where our DFT code's match a calculation with all the electrons."}, "notes": ["Sites are numbered by element in the order of the structure's list, and are given only where an element's atoms differ by 0.05 e or more.", "A Bader charge is not an oxidation state: in a salt it's usually smaller, and in an alloy it also counts how the atoms share the space.", "Our own script averages the atoms' charges, and gives any maximum of the density on a bond between two like atoms of a non-metal or metalloid to those atoms.", "The remaining notes are on the crystal's structure and ground state.", "In our tests on five chlorides and bromides, the gap in r²SCAN with a U was up to 1.5 eV too narrow. We have tested no fluoride, whose gap may be several eV too narrow.", "r²SCAN+U can choose the wrong magnetic order, or give one to a crystal that really has none."], "values": {"mean_charges_e": {"K": 0.94, "Al": 2.64, "V": 1.63, "F": -0.87}, "charges_of_unlike_sites_e": {"F1": -0.9, "F2": -0.83, "F3": -0.87}, "mean_basin_volumes_Å3": {"K": 23.1, "Al": 2.9, "V": 10.5, "F": 14.7}}, "structure": {"cell": {"a": 7.093, "b": 7.11, "c": 9.947}, "sites": [["K", "4e", 0, 0.25, 0.6211], ["Al", "4c", 0.25, 0.25, 0.25], ["V", "4a", 0, 0, 0], ["F", "4e", 0, 0.25, 0.2793], ["F", "4e", 0, 0.25, 0.8949], ["F", "16j", 0.2277, 0.0714, 0.1239]], "relaxed_in": "r²SCAN+U (U = 1 eV on V)", "starting_structure": "a calculated one from the Alexandria database"}, "ground_state": {"method": "r²SCAN+U", "program": "our DFT code", "energy_above_hull_meV_per_atom": 7, "magnetic_order": "antiferromagnetic"}, "run_times": {"this_property": ["Our DFT code, r²SCAN+U single point with Bader charges (18 atoms, 144 k-points, spin-polarised): 51 s on 16 vCPUs (Intel Xeon)."]}}